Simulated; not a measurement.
{"formula": "V3P", "space_group": "I-4", "property": "optical response and colour of a metal", "method": {"name": "r²SCAN", "program": "dft", "known_error": "In our tests on 21 metals, its reflectance near 633 nm missed the measured one by 4 percentage points in the median, but by 19 to 28 in copper, TiN and AuAl₂, and in an earlier test by 38 in VN."}, "notes": ["The spectrum is that of independent particles, without local fields or spin–orbit coupling. The free electrons' damping isn't calculated, but taken as 0.1 eV. The transitions between bands are smeared by 0.1 eV, and their lifetimes, which would smooth peaks and dips, are left out.", "A reflectance is a flat surface's at normal incidence, and the colour is that of its mirror reflection in daylight. They and ε are means over polarisations. The film is free-standing and has that mean ε, and the sunlight is AM1.5G. The sphere is far smaller than the wavelength, and a value for a range is a mean over photon energy.", "The lowest plasmon is taken as the first energy at which ε₁ rises through zero with an ε₂ under 2, or under 5 if that zero is sharp. The strongest peak of energy loss can lie far higher. Over 8 eV ε₁ often grazes zero, so the plasmon can be many eV wide, and another zero could have counted. Its energy hasn't been tested against measurement."], "structure": {"cell": {"a": 9.307, "c": 4.702}, "sites": [["V", "8g", 0.0127, 0.1454, 0.2393], ["V", "8g", 0.0813, 0.5935, 0.012], ["V", "8g", 0.1941, 0.7183, 0.4934], ["P", "8g", 0.0246, 0.21, 0.7386]], "relaxed_in": "r²SCAN", "starting_structure": "a calculated one from the Alexandria database"}, "values": {"unscreened_plasma_energy_of_free_electrons_eV": 1.68, "least_unscreened_plasma_energy_over_polarisations_eV": 1.61, "polarisation_of_plasmon_and_onset": "along c", "lowest_plasmon_eV": 21.83, "interband_onset_eV": null, "reflectance_percent": {"450 nm": 56, "550 nm": 59, "633 nm": 60, "650 nm": 60}, "permittivity_at_633_nm": {"ε1": 1.3, "ε2": 31}, "interband_ε2": {"0.5 eV": 100, "0.75 eV": 72, "1 eV": 49, "1.25 eV": 42, "1.5 eV": 36, "2 eV": 31, "3 eV": 19, "5 eV": 10}, "colour_CIELAB": {"L*": 81, "a*": 0, "b*": 3, "C*": 3}, "sunlight_absorbed_by_an_opaque_piece_percent": 38, "daylight_through_a_10_nm_film_percent": 16, "width_of_hyperbolic_range_eV": 0.0, "absorption_of_a_small_sphere_in_water_um2_per_um3": {"400 to 700 nm": 11, "700 to 1350 nm": 3.7}, "mean_interband_ε2_from_800_to_2500_nm": 56}, "ground_state": {"method": "r²SCAN", "program": "dft", "energy_above_hull_meV_per_atom": 16, "magnetic_order": "none"}, "notes_on_the_results": {"notes": ["The free electrons' plasma energy is 1.68 eV (1.6 across c and 1.8 along c). The plasmon is given for light polarised along c, where the crystal conducts best. That polarisation's ε₁ first rises through zero at 3.98 eV, but with an ε₂ of 12 that is too damped to count as a plasmon. The lowest zero that is sharp, or has little loss, is the plasmon at 21.83 eV.", "For light polarised along c, the ε₂ of the transitions between bands is already over 1 at 0.3 eV, the lowest energy that is looked at, so no onset is given. A clear window, in which it stays under 1 just above the plasmon, is looked for only where the plasmon lies under 5 eV.", "At 633 nm, depending on the polarisation, it reflects 61% across c and 58% along c, a contrast of 2 points by the unrounded values.", "The absorption of a small sphere of it in water has no strong, clear peak between 0.5 and 5 eV, but rises to 51 μm² per μm³ by 5 eV. The sphere's plasmon needs ε₁ near −3.5 and a small ε₂.", "From 2.03 eV to 2.49 eV, ε₁ is negative for one polarisation and positive for another, and that is the widest of several such stretches. But to count as hyperbolic it has to be larger in size than ε₂ in both, and no such range is 0.05 eV wide. Within that stretch it comes nearest at 2.32 eV, where ε is −3.6 + 26i across c and 1.2 + 23i along c.", "The remaining notes are on the crystal's structure and ground state.", "The crystal lies 16 meV per atom above another structure of this formula, one from the Materials Project in space group P4_2/n."]}, "run_times": {"this_property": ["r²SCAN single point with independent-particle optics (16 atoms, 320 k-points, 80-point k-mesh for the optics, 214 bands, k·p interpolation between the k-points): 78 s on 4 vCPUs (Intel Xeon)."]}}